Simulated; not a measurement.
{"formula": "Na2MnCl4", "space_group": "Pbam", "property": "lattice thermal conductivity", "of": {"temperature_K": 300}, "method": {"name": "the phonons' Boltzmann equation with three-phonon, four-phonon and isotope scattering but none by spins, and wave-like tunnelling between branches, on forces from r²SCAN+U", "program": "The DFT code, phono3py 4.13 and FourPhonon 1.3, with our own scripts for the force constants", "known_error": "In our test of r²SCAN near 300 K on 7 crystals with such strongly damped phonons, it was typically a factor of 1.4 from the measured value, and mostly too low. None of those was a metal or a magnet, or held hydrogen."}, "notes": ["The conductivity is a mean over directions, for the perfect lattice as it is at 0 K, whether or not that survives to this temperature.", "The force constants were fitted to the forces in 100 randomly displaced supercells, with Born charges found by perturbation theory with PBEsol+U, on the crystal as relaxed in that, with a U of 3.9 eV on Mn.", "The forces are those of the antiferromagnetic state that was calculated, at 0 K. Heat that the spins carry is left out, and so is their scattering of phonons. That scattering would lower the lattice's part, above all where the spins are disordered. In our test at 300 K, MnF₂, MnO and MnTe, and NiO and Fe₂O₃ with a U, came out at 0.7 to 1.4 times their measured conductivities, but Cr₂O₃ at 3.4 times.", "The strongest bonds set the cubic forces' share, which says little of a loosely held atom.", "The carriers' medians are weighted by the heat that each mode carries, and that of the free path needn't be the product of the other two. These medians follow whichever modes still carry the heat, so more scattering can raise them.", "Branches are counted from the lowest at each wavevector.", "The phonons' mesh has 525 wavevectors, and a listed mode's share of the heat is that of all its equivalent wavevectors together. The modes nearest Γ also stand for the longer waves that the mesh misses, so their shares, and those of the lowest frequencies, depend on the mesh. The four-phonon rates are sampled at random, so the lifetime and share of a mode that is scattered mostly that way can be far off.", "Tunnelling between branches is in the conductivity, and is left out of the shares of the heat and of the medians.", "An element's sites are numbered in the order in which the structure lists them.", "The heat capacity and the diffusivity too are the vibrations' alone.", "Wavevectors q are in the reciprocal axes of the conventional cell.", "The remaining notes are on the crystal's structure and ground state.", "A real form can lie above another if it is made at high pressure or temperature. DFT can also misrank two forms, as r²SCAN puts rutile above anatase, and hcp Co above bcc.", "In our tests on five chlorides and bromides, the gap in r²SCAN with a U was up to 1.5 eV too narrow.", "r²SCAN+U can choose the wrong magnetic order, or give one to a crystal that really has none."], "caution": "Some of these results are doubtful; see the notes after them.", "structure": {"cell": {"a": 6.918, "b": 11.899, "c": 3.845}, "sites": [["Na", "4g", 0.086, 0.319, 0], ["Mn", "2b", 0, 0, 0.5], ["Cl", "4g", 0.2405, 0.044, 0], ["Cl", "4h", 0.1223, 0.8018, 0.5]], "relaxed_in": "r²SCAN+U (U = 1.7 eV on Mn)", "starting_structure": "a measured one from the Crystallography Open Database"}, "values": {"conductivity_W_per_m_K": 1.1, "conductivity_by_axis_W_per_m_K": {"a": 0.92, "b": 0.92, "c": 1.6}, "isotopically_pure_conductivity_W_per_m_K": 1.1, "conductivity_in_100_nm_grains_W_per_m_K": 1.0, "conductivity_by_axis_within_one_100_nm_grain_W_per_m_K": {"a": 0.88, "b": 0.82, "c": 1.4}, "frequency_below_which_heat_is_carried_in_100_nm_grains_cm-1": {"50%": 56, "90%": 172}, "percent_of_heat_by_the_lowest_three_branches_in_100_nm_grains": 51, "lattice_thermal_diffusivity_mm2_per_s": 0.65, "isochoric_heat_capacity_MJ_per_m3_K": 1.75, "heat_carriers": {"median_free_path_nm": 4.8, "median_speed_km_per_s": 2.1, "median_lifetime_ps": 2.2, "percent_of_heat_capacity_that_carries_half_the_heat": 1.7}, "frequency_below_which_heat_is_carried_cm-1": {"50%": 50, "90%": 165}, "percent_of_heat_by_frequency_cm-1": {"0 to 20": 13, "20 to 40": 28, "40 to 60": 19, "60 to 80": 11, "80 to 100": 6, "100 to 120": 5, "120 to 140": 4, "140 to 160": 4, "160 to 180": 4, "180 to 200": 3, "over 200": 4}, "percent_of_heat_by_branch": {"1": 17, "2": 21, "3": 18, "4": 5, "5": 6, "6": 3, "7 to 42": 30}, "modes_that_carry_the_most_heat": [{"branch": 3, "at": "q = (0, 0, 1/15)", "equivalent_wavevectors": 2, "frequency_cm-1": 26, "speed_km_per_s": 4.5, "lifetime_ps": 16, "percent_of_heat": 3.4}, {"branch": 2, "at": "q = (0, 0, 1/15)", "equivalent_wavevectors": 2, "frequency_cm-1": 15, "speed_km_per_s": 2.6, "lifetime_ps": 35, "percent_of_heat": 2.5}, {"branch": 2, "at": "q = (0, 1/5, 0)", "equivalent_wavevectors": 2, "frequency_cm-1": 15, "speed_km_per_s": 2.6, "lifetime_ps": 36, "percent_of_heat": 2.4}, {"branch": 3, "at": "q = (0, 1/5, 1/15)", "equivalent_wavevectors": 4, "frequency_cm-1": 36, "speed_km_per_s": 4.3, "lifetime_ps": 6.6, "percent_of_heat": 2.3}, {"branch": 1, "at": "q = (0, 1/5, 1/15)", "equivalent_wavevectors": 4, "frequency_cm-1": 17, "speed_km_per_s": 2.1, "lifetime_ps": 27, "percent_of_heat": 2.2}, {"branch": 3, "at": "q = (0, 1/5, 0)", "equivalent_wavevectors": 2, "frequency_cm-1": 22, "speed_km_per_s": 3.8, "lifetime_ps": 14, "percent_of_heat": 2.0}, {"branch": 2, "at": "q = (1/7, 1/5, 1/15)", "equivalent_wavevectors": 8, "frequency_cm-1": 28, "speed_km_per_s": 2.6, "lifetime_ps": 7.3, "percent_of_heat": 1.8}, {"branch": 3, "at": "q = (1/7, 1/5, 1/15)", "equivalent_wavevectors": 8, "frequency_cm-1": 44, "speed_km_per_s": 3.9, "lifetime_ps": 3.0, "percent_of_heat": 1.6}], "heat_capacity_weighted_anharmonic_linewidth_percent_of_frequency": 7.2, "cubic_forces_at_classical_thermal_displacements_percent_of_harmonic": 27, "four_phonon_percent_of_heat_carrying_phonons_scattering": 16, "tunnelling_percent_of_conductivity": 31}, "ground_state": {"method": "r²SCAN+U", "program": "dft", "energy_above_hull_meV_per_atom": 8, "magnetic_order": "antiferromagnetic", "kind_of_order_is_decided_in_this_method": false}, "notes_on_the_results": {"notes": ["The conductivity would be 15% higher without four-phonon scattering, and unchanged in the relaxation-time approximation.", "Our own correction for the longest sound waves, which phono3py's mesh samples poorly, gives 8% of the conductivity.", "The grains' walls are taken to scatter every phonon. The conductivity in grains includes 0.35 W/(m K) of tunnelling, which was calculated again with the walls' scattering added to the modes' widths. The values by axis within one grain include tunnelling.", "Tunnelling isn't calculated again for the mean values without four-phonon scattering and with one isotope of each element, but is held at 0.35 W/(m K).", "By the fitted force constants, the lowest optical mode at Γ is 57 cm⁻¹, moving the atoms mostly along a, with 56% of its kinetic energy on Cl (48% on Cl1), 32% on Mn and 12% on Na; and the lowest mode of the waves that double the cell, at q = (0, 1/2, 0), is 32 cm⁻¹, moving the atoms mostly along a, with 58% of its kinetic energy on Cl (29% on Cl1 and 29% on Cl2), 22% on Mn and 19% on Na. Under 40 cm⁻¹ the fit can be off by tens of cm⁻¹, and can hide a weak instability. A mode can be low because its atoms are heavy, so these shares needn't show which atom is held most loosely.", "At 300 K its phonons are strongly damped. Heat then also shifts their frequencies, which is left out, and can change the value by a third or more.", "A separate calculation of its harmonic spectrum, by frozen waves, found no imaginary mode at its own wavevectors.", "The remaining notes are on the crystal's structure and ground state.", "The crystal lies 8 meV per atom above another structure of this formula, one from Alexandria in space group Cmmm.", "The magnetic order is undecided, since the lowest states are too close to rank with confidence.", "The gap depends on the order: in r²SCAN+U and on the same k-points, another state, with a net moment of 5.0 μB per formula unit, has a gap that is 0.11 eV narrower."]}, "run_times": {"this_property": ["Drawing of randomly displaced supercells: 1 s on 4 vCPUs (AMD EPYC).", "r²SCAN+U single point, 104 runs (spin-polarised): from 7 s (56 atoms, 2 k-points) to 22 s (70 atoms, 4 k-points) on 16 vCPUs, summing to 21 min.", "PBEsol+U single point (14 atoms, 30 k-points, spin-polarised): 8 s on 4 vCPUs (AMD EPYC).", "PBEsol+U single point (14 atoms, 120 k-points, spin-polarised): 10 s on 16 vCPUs (AMD EPYC).", "PBEsol+U relaxation (14 atoms, 30 k-points, spin-polarised, 5 steps): 7 s on 16 vCPUs (AMD EPYC).", "PBEsol+U single point with band energies, 4 runs (14 atoms, 120 k-points, spin-polarised): from 10 s (bands at 17 k-points) to 23 s (bands at 87 k-points) on 16 vCPUs, summing to 58 s.", "PBEsol+U DFPT permittivity and Born charges with their ground state (14 atoms, 30 k-points, further k-points of its own for the field's response, spin-polarised): 26 s on 16 vCPUs (AMD EPYC).", "phono3py and FourPhonon, phonon Boltzmann transport with three-phonon scattering and randomly sampled four-phonon processes, after a fit of force constants to given forces (14 atoms, 525 three-phonon q-points): 3.9 min on 16 vCPUs (AMD EPYC).", "Together these used 7.1 vCPU-hours."]}}